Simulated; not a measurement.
{"formula": "Ca3Cu8Ag", "space_group": "R3m", "property": "orbital make-up of the electronic states", "method": {"name": "r²SCAN, with Löwdin's projections of the states", "program": "our DFT code", "known_error": "In our tests on 61 crystals, our DFT code and VASP agreed within 0.05 eV on a centre and 1 point on a share nine times in ten, but another choice of orbitals often changes a share by 10 to 60% of itself, and typically moves a centre by 0.1 eV, or by 0.3 for an early metal's d and 0.7 for a metal's p."}, "notes": ["Our DFT code projects the states on free atoms' orbitals, made orthogonal by Löwdin's method, and our own script averages over energy, so counts and shares are approximate.", "A shell's centre is the mean energy of the middle 80% of its filled states, over all its element's atoms, and its marks are the means around their 10% and 90% points. Its count includes its share of the bonds, so a formally empty shell has one too.", "Energies are from the Fermi level, and states are counted down to −12 eV. A shell may have gaps between its marks, so its centre is a mean and needn't be a level. Weight in a distant band can pull a mark far out, and the centre too.", "Densities of states are of both spins, and are converged to about 5%, except beside narrow peaks and in dips. Those at the Fermi level are averaged over about 0.1 eV, so beside a steep edge they take in its tail.", "The empty d shell of Ca is projected on for the shares, and not for the counts.", "The d shell of Ca is wide enough to take in part of the neighbours' states, so its weight at the Fermi level can be too high."], "caution": "Some of these results are doubtful; see the notes after them.", "structure": {"cell": {"a": 5.137, "c": 25.201}, "sites": [["Ca", "3a", 0, 0, 0], ["Ca", "3a", 0, 0, 0.1294], ["Ca", "3a", 0, 0, 0.5141], ["Cu", "3a", 0, 0, 0.318], ["Cu", "3a", 0, 0, 0.8184], ["Cu", "9b", 0.1674, 0.8326, 0.4003], ["Cu", "9b", 0.1689, 0.8311, 0.9028], ["Ag", "3a", 0, 0, 0.6347]], "relaxed_in": "r²SCAN", "starting_structure": "a calculated one from the Alexandria database"}, "values": {"filled_shells": {"Cu 3d": {"electrons_per_atom": 9.8, "centre_eV": -3.12, "lower_mark_eV": -4.1, "upper_mark_eV": -2.3}, "Ag 4d": {"electrons_per_atom": 9.9, "centre_eV": -5.0, "lower_mark_eV": -5.5, "upper_mark_eV": -3.5}}, "states_at_the_fermi_level_per_eV_per_atom": 0.52, "mean_states_per_eV_per_atom_in_ranges_from_the_fermi_level": {"−1.5 to 0 eV": 0.32, "−0.3 to 0 eV": 0.42, "0 to 0.3 eV": 0.5, "0 to 1.5 eV": 0.45}, "shares_at_the_fermi_level_percent": {"Ca 3d": 30, "Cu 3d": 16, "the rest": 54}, "states_at_the_fermi_level_per_eV_per_atom_of_its_element": {"Ca 3d": 0.63, "Cu 3d": 0.12, "Ag 4d": 0.028}}, "ground_state": {"method": "r²SCAN", "program": "our DFT code", "energy_above_hull_meV_per_atom": 70, "magnetic_order": "none"}, "notes_on_the_results": {"notes": ["Within 1.5 eV of the Fermi level the density of states, per eV and atom and averaged over about 0.1 eV, is highest (0.52) at the Fermi level. Within 1.5 eV of the Fermi level it is lowest (0.26) at −1.05 eV.", "The rest of the states lies in shells that aren't named, such as most elements' outer s, or in no orbital, as between the atoms. At the Fermi level it is so large that the named shells are a poor description. Most metals' empty p shells aren't projected on, so their neighbours' counts and shares take in part of that weight."]}, "run_times": {"this_property": ["Our DFT code, r²SCAN single point with density of states, 2 runs (12 atoms, 8×8×8 k-mesh, 15×15×15 k-mesh for the density of states): 2.2 to 2.3 min each on 16 vCPUs (Intel Xeon).", "Of these, the runs added for the analysis of the shells (methods run: r²SCAN) used 35 vCPU-minutes.", "Of these, the runs added for the analysis of the Fermi level (methods run: r²SCAN) used 37 vCPU-minutes.", "A calculation may also rest on runs that weren't added for it."]}}